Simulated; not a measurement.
{"formula": "CoRh2Zn", "space_group": "P4/mmm", "property": "magnetic moments under pressure", "method": {"name": "r²SCAN, from cells of slightly less and more volume with the shape and atoms relaxed, at 0 K", "program": "dft", "known_error": "In our tests of r²SCAN on three strongly magnetic metals, the net moment's fall with pressure was within 12% of the measured one in two of them, but three times too small in YFe₂, and in 29 crystals whose d ln m/d ln V was 1 or more, another meta-GGA found no magnetic order in half, and typically differed by a factor of two in the rest."}, "notes": ["The remaining notes are on the crystal's structure and ground state.", "r²SCAN puts the magnetic metals Cr, Fe and Co too low in energy beside many of their compounds, so one that has been made can seem unstable, most of all where that element is among its competing phases.", "r²SCAN can give a metal moments that are too large, or that the real one lacks, and can choose the wrong order."], "caution": "The crystal's structure or ground state is in some doubt; see the notes after the results.", "structure": {"cell": {"a": 2.985, "c": 5.922}, "sites": [["Co", "1a", 0, 0, 0], ["Rh", "2h", 0.5, 0.5, 0.2434], ["Zn", "1b", 0, 0, 0.5]], "relaxed_in": "r²SCAN", "starting_structure": "a calculated one from the Alexandria database"}, "values": {"log_moment_slope_with_log_volume": 0.24, "hydrostatic_bulk_modulus_GPa": 206}, "ground_state": {"method": "r²SCAN", "program": "dft", "energy_above_hull_meV_per_atom": 16, "magnetic_order": "ferromagnetic"}, "notes_on_the_results": {"notes": ["With 2% less and more volume (steps of 0.02 in ln V), and the shape and atoms relaxed, in the same magnetic order, the pressure changes by +4.31 and −3.93 GPa, which is a bulk modulus of 206 GPa. Each 1% of volume changes a by 0.33% and c by 0.35%.", "The integral of the spin density's size, which is 1.06 μB per atom, changes by −0.47% when squeezed and by +0.50% when stretched, so d ln m/d ln V is 0.24. The net moment changes by −0.006 and +0.006 μB per formula unit.", "The remaining notes are on the crystal's structure and ground state.", "The ground state leaves out spin–orbit coupling, which is strong on Rh, and can change or remove the moments, and with them the order and any gap."]}, "run_times": {"this_property": ["r²SCAN relaxation in a fixed cell, 7 runs (4 atoms, 3,872 k-points, spin-polarised): from 14 s (1 step) to 18 s (2 steps) on 16 vCPUs (AMD EPYC), summing to 1.8 min."]}}